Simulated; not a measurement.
{"formula": "CsGaSnTe3", "space_group": "Cmcm", "property": "Mössbauer parameters", "of": {"nucleus": "119Sn"}, "method": {"name": "r²SCAN+rVV10", "program": "dft", "known_error": "In our tests its isomer shifts missed 27 measured ones by 0.12 mm/s on average, and its splittings were typically a quarter off, and too large for tin(II)."}, "notes": ["The parameters are for atoms at rest. Velocities are for the γ ray of 23.87 keV. The splitting has the sign of eQVzz, for the excited level's tabulated quadrupole moment Q of −132 mb (Stone, IAEA, INDC(NDS)-0833, 2021).", "The isomer shift is against CaSnO₃ or SnO₂, from the density at the nucleus by a straight line that is fitted to the measured shifts of 27 sites. How well it ranks similar crystals hasn't been tested.", "Spin–orbit coupling is left out, which can move the gradients at and beside Sn and Te. In our tests it moved some heavy elements' by next to nothing, and Bi's in Bi₂Se₃ by over half."], "values": {"sites": {"Sn": {"isomer_shift_mm_per_s": 3.55, "quadrupole_splitting_mm_per_s": 0.13, "Vzz_1e21_V_per_m2": -1.5, "asymmetry": 0.68, "Vzz_axis": "along c"}}}, "structure": {"cell": {"a": 4.457, "b": 16.678, "c": 11.849}, "sites": [["Cs", "4c", 0, 0.2616, 0.25], ["Ga", "4c", 0, 0.5475, 0.25], ["Sn", "4a", 0, 0, 0], ["Te", "4c", 0, 0.9499, 0.25], ["Te", "8f", 0, 0.3729, 0.5608]], "relaxed_in": "r²SCAN+rVV10", "starting_structure": "a calculated one from the Open Quantum Materials Database"}, "ground_state": {"method": "r²SCAN+rVV10", "program": "dft", "energy_above_hull_meV_per_atom": 30, "magnetic_order": "none"}, "notes_on_the_results": {"notes": ["At Sn, a coarser mesh of k-points changes the quadrupole splitting by 0.01 mm/s.", "By Löwdin's projections, Sn's valence shell holds 1.87 s and 1.90 p electrons, of which the p orbital along the axis of Vzz holds 0.62 electrons, and the two across it 0.64 each on average. These counts move charge from anions to cations, so they compare only between sites with like neighbours, and to about 0.03 electron. In our tests an imbalance of under 0.2 electron followed the gradient poorly. In a few test crystals an s electron was worth about +3.6 mm/s of shift, and a p electron −0.4."]}, "run_times": {"this_property": ["r²SCAN+rVV10 single point with electric field gradients, 2 runs (12 atoms): 15 s (240 k-points) and 34 s (432 k-points) on 16 vCPUs (Intel Xeon).", "r²SCAN+rVV10 single point (12 atoms, 240 k-points): 28 s on 16 vCPUs (Intel Xeon).", "Together these used 21 vCPU-minutes."]}}